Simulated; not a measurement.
{"formula": "CdSnAsP", "space_group": "I2_12_12_1", "property": "dielectric response", "method": {"name": "r²SCAN perturbation theory for the field, and r²SCAN+rVV10 finite displacements for the vibrations, at 0 K", "program": "dft", "known_error": "In our tests against measurements, in r²SCAN, electronic permittivities of main-group and closed-shell compounds were typically 4% too high (65 crystals), and static ones under 20 were 4% off (85, mostly measured at room temperature)."}, "notes": ["In our tests on crystals that have gaps under 1.5 eV and no Pb or Bi, the electronic permittivity was up to 40% off.", "The indices and the reflectance, at normal incidence, hold well below the gap and above the vibrations, and the polarisability is by Clausius and Mossotti's relation. A single permittivity is a mean over directions, and the single index and the reflectance follow from the mean electronic permittivity. The principal indices are listed lowest first, and the birefringence is their spread.", "Tensors have x along a and y in the plane of a and b, and a Born tensor is that of the atom at its site's listed position, with a row for each direction of the field.", "The listed frequencies are harmonic, at Γ and transverse, with each degenerate set given once. Stability away from Γ wasn't calculated.", "The static permittivity is for a cell that keeps its shape, so it leaves out any part from a piezoelectric strain.", "The values leave out spin–orbit coupling."], "caution": "The crystal's structure or ground state is in some doubt; see the notes after the results.", "values": {"static_permittivity": 15.0, "electronic_permittivity": 12.3, "ionic_permittivity": 2.71, "refractive_index": 3.51, "principal_refractive_indices": [3.478, 3.494, 3.564], "birefringence": 0.086, "reflectance_below_the_gap": 0.31, "electronic_polarisability_Å3_per_formula_unit": 20.0, "static_permittivity_tensor": [[15.0, 0, 0], [0, 14.8, 0], [0, 0, 15.3]], "electronic_permittivity_tensor": [[12.2, 0, 0], [0, 12.1, 0], [0, 0, 12.7]], "born_charges_e": [{"site": "Cd", "mean": 2.14, "tensor": [[2.21, -0.15, 0], [0.05, 2.23, 0], [0, 0, 1.99]]}, {"site": "Sn", "mean": 2.58, "tensor": [[2.5, 0.44, 0], [-0.32, 2.5, 0], [0, 0, 2.72]]}, {"site": "As", "mean": -2.17, "tensor": [[-2.01, 0, 0], [0, -2.24, -0.14], [0, -0.01, -2.24]]}, {"site": "P", "mean": -2.55, "tensor": [[-2.7, 0, -0.24], [0, -2.49, 0], [-0.14, 0, -2.47]]}], "infrared_active_frequencies_cm-1": [49, 51, 66, 80, 89, 138, 145, 195, 197, 215, 224, 234, 275, 278, 305, 324, 329], "permittivity_that_each_adds": [0.03, 0.0, 0.0, 0.02, 0.02, 0.15, 0.04, 0.22, 0.21, 0.23, 0.28, 0.21, 0.25, 0.29, 0.38, 0.23, 0.14], "other_optical_frequencies_cm-1": [70, 167, 205, 316], "highest_polar_longitudinal_frequency_cm-1": 336}, "structure": {"cell": {"a": 5.97, "b": 6.038, "c": 11.778}, "sites": [["Cd", "4c", 0, 0.25, 0.1158], ["Sn", "4c", 0, 0.25, 0.6238], ["As", "4a", 0.2478, 0, 0.25], ["P", "4b", 0.25, 0.5122, 0]], "relaxed_in": "r²SCAN+rVV10", "starting_structure": "a calculated one, made by putting other elements into a structure from the Materials Project or the Crystallography Open Database and relaxing it with the learned potential PET-OMat"}, "ground_state": {"method": "r²SCAN+rVV10", "program": "dft", "energy_above_hull_meV_per_atom": 4, "magnetic_order": "none"}, "notes_on_the_results": {"notes": ["Of the 2.71 that the ions add to the mean permittivity, 0.38 comes from the vibration at 305 cm⁻¹ (kinetic energy 81% P and 15% Sn), 0.29 from that at 278 cm⁻¹ (92% P) and 0.28 from that at 224 cm⁻¹ (57% As and 40% Sn). The lowest vibration that adds 0.1 or more is at 138 cm⁻¹ (58% Cd and 34% Sn), and adds 0.15. The polar vibrations' mean frequency, weighted by what each adds and taken over inverse squares, is 229 cm⁻¹. That leaves out those under 138 cm⁻¹, which together add only 0.08.", "The lowest optical vibration's kinetic energy is 64% Cd, 16% Sn and 14% As, and the highest one's 90% P.", "The remaining notes are on the crystal's structure and ground state.", "In r²SCAN+rVV10, a gap as narrow as this crystal's is often half the real one, or less."]}, "run_times": {"this_property": ["r²SCAN+rVV10 finite-difference Γ-point phonons with their ground state (8 atoms, 200 k-points): 4.7 min on 16 vCPUs (AMD EPYC).", "r²SCAN DFPT permittivity and Born charges with their ground state, 2 runs (8 atoms): 30 min (200 k-points, 8,400-point k-mesh for the field's response in a reduced basis) and 71 min (720 k-points, 5,376-point k-mesh for the field's response in a reduced basis) on 32 vCPUs.", "Together these used 55 vCPU-hours."]}}